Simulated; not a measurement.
{"formula": "V2CoGe", "space_group": "P2_1/m", "property": "relaxed structure and formation energy", "method": {"name": "r²SCAN", "program": "dft", "known_error": "On magnetic metals in our tests, it missed measured formation enthalpies by 0.08 eV per atom and volumes by 2% on average. Its competing phases and elements may have used any of our builds. Put on one zero, their energies agreed within 0.13 meV per atom in nine of ten, but about one magnetic run in fifty ended in another state."}, "notes": ["A learned potential took the relaxation's first steps, and DFT finished it. No distortion of lower symmetry was looked for, except any that an order of spins or orbitals brings, so the crystal may be unstable against one.", "The hull is built from a list of measured and predicted phases of these elements, in the same method. Most of those were relaxed by a learned potential and then loosely by DFT, which in a few left the potential's cell as it was.", "In our tests the cohesive energies of 22 transition metals missed by 0.4 eV per atom on average, and a compound carries its elements' errors in proportion.", "The states at the Fermi level are averaged over about 0.1 eV.", "A label such as V1 counts that element's sites, in the structure's order.", "The formation energy is relative to bcc V, ferromagnetic fcc Co (lower in r²SCAN than its usual form) and diamond Ge.", "r²SCAN puts the magnetic metals Cr, Fe and Co too low in energy beside many of their compounds, so one that has been made can seem unstable, most of all where that element is among its competing phases. In our tests, the formation energies of CoSb, Co₂P, Zr₂Co, HfCo₂, FeGe, FeSi and Cr₃Si lay about 0.1 to 0.2 eV per atom above measured ones, but those of Pt's alloys with Cr or Fe (CrPt₃, FePt, FePt₃ and Fe₃Pt) lay about as far below.", "r²SCAN can give a metal moments that are too large, or that the real one lacks, and can choose the wrong order."], "values": {"formation_energy_eV_per_atom": -0.283, "energy_above_hull_meV_per_atom": 58, "cohesive_energy_eV_per_atom": 4.77, "band_gap_eV": 0.0, "states_at_fermi_level_per_eV_per_atom": 0.68, "unenhanced_sommerfeld_coefficient_mJ_per_K2_per_mol_of_atoms": 1.6, "density_g_per_cm3": 7.63, "volume_Å3_per_atom": 12.71, "magnetic_order": "antiferromagnetic", "kind_of_order_is_decided_in_this_method": true, "net_moment_μB_per_formula_unit": 0.0, "dimensions_of_bonding": 3, "is_polar": false, "nearest_neighbours_Å": {"V–Co": 2.4, "V–Ge": 2.53}, "neighbours": {"V1": "4 Co (1 at 2.40, 2 at 2.54 and 1 at 2.75 Å), 6 V (4 at 2.56 to 2.66 and 2 at 3.17 Å) and 4 Ge (1 at 2.64, 2 at 2.75 and 1 at 2.91 Å)", "V2": "4 Ge (1 at 2.53, 2 at 2.58 and 1 at 2.63 Å), 6 V (4 at 2.56 to 2.66 and 2 at 3.28 Å) and 4 Co (3 at 2.70 and 1 at 2.84 Å)", "Co": "8 V at 2.40 to 2.84 Å and 4 Ge (2 at 2.54, 1 at 2.57 and 1 at 2.65 Å) [anticuboctahedron]", "Ge": "8 V at 2.53 to 2.91 Å and 4 Co (2 at 2.54, 1 at 2.57 and 1 at 2.65 Å) [anticuboctahedron]"}, "shortest_distances_of_other_pairs_Å": {"Ge–Ge": 3.53, "Co–Co": 3.54}, "lowest_mixture_of_other_formulas": [{"formula": "VCoGe", "space_group": "F-43m", "share_of_atoms": 0.5, "formation_energy_eV_per_atom": -0.375, "structure_is_from": "Alexandria"}, {"formula": "V3Ge", "space_group": "Pm-3n", "share_of_atoms": 0.333, "formation_energy_eV_per_atom": -0.384, "structure_is_from": "the Materials Project"}, {"formula": "VCo", "space_group": "Pm-3m", "share_of_atoms": 0.167, "formation_energy_eV_per_atom": -0.155, "structure_is_from": "the Materials Project"}], "energy_above_that_mixture_meV_per_atom": 58}, "structure": {"cell": {"a": 5.217, "b": 4.199, "c": 5.139, "beta": 115.42}, "sites": [["V", "2e", 0.1293, 0.25, 0.358], ["V", "2e", 0.6332, 0.25, 0.3451], ["Co", "2e", 0.164, 0.25, 0.8384], ["Ge", "2e", 0.6784, 0.25, 0.8551]], "relaxed_in": "r²SCAN", "before_relaxation": {"source": "a calculated one from the Alexandria database", "space_group": "P2_1/m", "cell": {"a": 5.104, "b": 4.175, "c": 5.169, "beta": 113.12}, "sites": [["V", "2e", 0.1217, 0.25, 0.3507], ["V", "2e", 0.6298, 0.25, 0.3549], ["Co", "2e", 0.1678, 0.25, 0.8467], ["Ge", "2e", 0.675, 0.25, 0.8605]]}}, "notes_on_the_results": {"notes": ["Another structure of this formula, one built by analogy with a form of V₂FeGe, in space group Ama2, lies 45 meV per atom above the crystal."]}, "run_times": {"relaxation_and_ground_state": ["The learned potential PET-OMat, first guess at the structure, which DFT may not use (8 atoms): 7 s on 4 vCPUs (Intel Xeon).", "r²SCAN single point, 26 runs (8 atoms): from 13 s (320 k-points, light settings) to 60 s (320 k-points, spin-polarised, light settings) on 4 vCPUs (AMD EPYC), summing to 16 min.", "r²SCAN single point, 27 runs (spin-polarised): from 11 s (16 atoms, 168 k-points, light settings) to 35 s (16 atoms, 420 k-points) on 16 vCPUs, summing to 7.5 min.", "r²SCAN relaxation, 3 runs (spin-polarised, 7 steps): from 26 s to 50 s (both of those: 16 atoms, 180 k-points) on 16 vCPUs (AMD EPYC), summing to 1.7 min.", "r²SCAN single point with band energies (16 atoms, 420 k-points, bands at 303 k-points, spin-polarised): 49 s on 16 vCPUs (AMD EPYC).", "Together these used 3.8 vCPU-hours."]}}